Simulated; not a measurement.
{"formula": "HfFePt2", "space_group": "I4/mmm", "property": "magnetocrystalline anisotropy and orbital moments", "method": {"name": "r²SCAN with spin–orbit coupling, in the projected form, by second variation, summed by tetrahedra", "program": "dft", "known_error": "On 20 ferromagnetic metals in our tests, given their measured structures and orders, it had the measured easy direction for 16 and the anisotropy constant within a factor of two for 10, but another order can reverse its sign. r²SCAN has no unique form for spins that can tilt. On 60 random magnets with small cells, in the DFT code but with smearing, older PAW data and coarser k-meshes, the spin–orbit part in its multicollinear form, which we trust less, differed from the projected form's by a median of 21%, and had the other sign for 6. In the projected form, second variation came within 10% of self-consistent runs for 56 of the 58 of those that had both."}, "notes": ["With so heavy an element, second variation can be a third off a self-consistent result.", "The anisotropy is for 0 K, and includes the dipolar energy. We haven't tested the orbital moments against measurements.", "The remaining notes are on the crystal's structure and ground state.", "r²SCAN puts the magnetic metals Cr, Fe and Co too low in energy beside many of their compounds, so one that has been made can seem unstable, most of all where that element is among its competing phases.", "r²SCAN can give a metal moments that are too large, or that the real one lacks, and can choose the wrong order."], "structure": {"cell": {"a": 3.977, "c": 7.902}, "sites": [["Hf", "2a", 0, 0, 0], ["Fe", "2b", 0, 0, 0.5], ["Pt", "4d", 0, 0.5, 0.25]], "relaxed_in": "r²SCAN", "starting_structure": "a calculated one from the Alexandria database"}, "values": {"anisotropy_constant_MJ_per_m3": -3.17, "anisotropy_energy_meV_per_magnetic_atom": -1.2, "easy_plane_at_right_angles_to": "c", "direction_is_clear_of_the_k_point_error": true, "field_that_turns_it_out_of_the_plane_T": 15, "spin_magnetisation_T": 0.54, "orbital_moments_μB": {"spins along c": {"Hf": -0.014, "Fe": 0.068, "Pt": 0.028}, "spins along a": {"Hf": -0.017, "Fe": 0.046, "Pt": 0.031}}}, "ground_state": {"method": "r²SCAN", "program": "dft", "energy_above_hull_meV_per_atom": 52, "magnetic_order": "ferromagnetic"}, "notes_on_the_results": {"notes": ["Spin–orbit coupling is added to the collinear state by second variation. In r²SCAN the spin moments within atomic spheres are Hf −0.16, Fe 3.00, Pt 0.14 μB.", "The spins lie in the plane at right angles to c. Along c they cost 1.24 meV per magnetic atom more, so K = −3.17 MJ/m³, to within about 0.07 from the k-points and how they are summed.", "In meV per magnetic atom, the energy along a less that along c is made of −1.20 from spin–orbit coupling in second variation with smearing, −0.04 from removing the smearing and +0.01 from the dipolar fields between the atoms (without a sample's shape). Half the change in each element's spin–orbit energy is Hf −1.02, Fe +0.65, Pt −0.85. That splits what two elements cause together equally between them, and would add up to the first part if second order were exact.", "Orbital moments are means over a site's atoms, projected on orthogonalised (Löwdin) atomic orbitals, in second variation, and positive where parallel to the atom's spin.", "As a magnet it has no easy axis, and so no magnetic hardness.", "The dipolar part is summed over the spin density of the run without spin–orbit coupling. It leaves out each atom's field on itself, taking an atom to be all the points that lie nearest to it.", "In its projected form, r²SCAN sees the spin density only along the direction that is being tested, so a tilt of the spins away from that direction has no exchange field.", "The finest k-mesh has 16,200 points. The directions' energies are summed on it by tetrahedra, which have no smearing but converge more slowly with the k-mesh. The density, the spin and orbital moments and the elements' shares have a Gaussian smearing of 0.1 eV. The PAW data and the cutoff, of 627 eV, are the defaults of the DFT code."]}, "run_times": {"this_property": ["r²SCAN single point (4 atoms, 600 k-points, spin-polarised): 18 s on 4 vCPUs (Intel Xeon).", "NumPy and SciPy, dipolar sum over the spin density: 2 s on 4 vCPUs (Intel Xeon).", "r²SCAN single point with force-theorem magnetic anisotropy, continued from the converged state, 2 runs (4 atoms, 600 k-points, spin-polarised): 90 s (4,800-point k-mesh for the non-self-consistent bands) and 2.8 min (16,200-point k-mesh for the non-self-consistent bands) on 4 vCPUs (Intel Xeon).", "Together these used 19 vCPU-minutes."]}}